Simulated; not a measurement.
{"series": "Reduction of Cr(VI) with 1 × L, at a net charge of 0, to Cr(III), with a proton for each electron", "what_changes": "the ligand L", "about": "These values are gathered from the members' own records, and the series may have further members that aren't given here. A pair of members is compared in the methods that have both. The methods disagree on it if two put it in opposite orders, each by more than any stated margin, and it's otherwise too close to tell if one is within that margin. Signs are counted likewise. A percentage is null where the mean size is within the margin. Agreement between methods doesn't show that they're right.", "quantities": [{"quantity": "standard potential against the hydrogen electrode, in V, with no outer waters", "methods_and_checks": ["Single points in def2-TZVPD and SMD water, with any CCSD(T) in a local approximation (DLPNO) and near its basis limit, on B3LYP-D4's structures and vibrations of the lowest forms that a learned potential proposed, at 25 °C. Each species' form was chosen by ωB97M-V, allowing for outer waters, and so needn't be its lowest without them, or in another method. Against 76 potentials that were measured, or follow from measured constants, ωB97M-V's values with no outer waters were 0.47 V off on average (83% of their mean size), with a mean error of +0.43. The other methods' average misses were: PBE0-D3(BJ) 0.36, r²SCAN-D4 0.27, LC-ωPBE-D3(BJ) 0.44, CCSD(T) 0.29 (on 12). Between like-charged cases that differ only in the ion or the ligand, the 104 changes were off by 29% of their measured mean size, and 99% of the 83 of 0.2 V or more had the right sign. Within one oxidation state, the 46 changes were off by 18% of their measured mean size, and 100% of the 35 of 0.2 V or more had the right sign. The check of ωB97M-V, whose marks were 0.3 V, 50% and 85%, was missed."], "members": [{"member": "chloride", "note": "[CrO₂Cl(OH)] + 2 H₂O + 3 H⁺ + 3 e⁻ ⇌ [CrCl(OH)₂(H₂O)₃].", "ωB97M-V": 1.52, "PBE0-D3(BJ)": 1.34, "r²SCAN-D4": 0.84, "LC-ωPBE-D3(BJ)": 1.43}, {"member": "fluoride", "note": "[CrO₂F(OH)] + 2 H₂O + 3 H⁺ + 3 e⁻ ⇌ [CrF(OH)₂(H₂O)₃].", "ωB97M-V": 1.5, "PBE0-D3(BJ)": 1.32, "r²SCAN-D4": 0.81, "LC-ωPBE-D3(BJ)": 1.39}], "agreement": {"margin": 0.05, "all methods": {"on_each_member's_sign": {"agree": 2, "disagree": 0}, "on_each_pair's_order": {"agree": 0, "disagree": 0, "too_close_to_tell": 1}}, "PBE0-D3(BJ) against ωB97M-V": {"on_each_member's_sign": {"agree": 2, "disagree": 0}, "on_each_pair's_order": {"agree": 0, "disagree": 0, "too_close_to_tell": 1}, "mean_difference": -0.18, "mean_absolute_difference_as_percent_of_the_mean_size": 11.9, "mean_absolute_difference_in_changes_between_members_as_percent_of_their_mean_size": null}, "r²SCAN-D4 against ωB97M-V": {"on_each_member's_sign": {"agree": 2, "disagree": 0}, "on_each_pair's_order": {"agree": 0, "disagree": 0, "too_close_to_tell": 1}, "mean_difference": -0.685, "mean_absolute_difference_as_percent_of_the_mean_size": 45.4, "mean_absolute_difference_in_changes_between_members_as_percent_of_their_mean_size": null}, "LC-ωPBE-D3(BJ) against ωB97M-V": {"on_each_member's_sign": {"agree": 2, "disagree": 0}, "on_each_pair's_order": {"agree": 0, "disagree": 0, "too_close_to_tell": 1}, "mean_difference": -0.1, "mean_absolute_difference_as_percent_of_the_mean_size": 6.6, "mean_absolute_difference_in_changes_between_members_as_percent_of_their_mean_size": null}}}]}